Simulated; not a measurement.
{"material": "amorphous Co₆₃B₁₉Fe₁₃Cr₅", "nominal_atomic_percent": {"B": 19.0, "Co": 63.0, "Cr": 5.0, "Fe": 13.0}, "how_its_cells_were_made": "The learned potential PET-OMat-S 1.0 cooled 4 melts of about 100 atoms (starting temperature 2800 K) at 76 to 78 K/ps, with its pressure corrected to DFT's, to 45% of their starting temperature, and then to 300 K in a few ps. VASP, in r²SCAN at one k-point, with collinear spin from a ferromagnetic start, then relaxed each glass's atoms and volume at 0 K. So fast a quench leaves more disorder than a real glass has, and the composition may really crystallise or unmix.", "cell": "Number 3 of 3. One cell's values scatter about the glass's.", "atoms_in_the_cell": {"B": 19, "Co": 63, "Cr": 5, "Fe": 13}, "structure": {"method": "A learned potential's quench, relaxed in r²SCAN by VASP.", "cubic_cell_side_angstrom": 10.031, "positions_angstrom": {"B": [[10.0, 6.09, 6.31], [3.32, 5.08, 7.46], [6.92, 9.03, 1.47], [6.9, 5.84, 4.89], [6.2, 4.25, 4.37], [2.09, 8.02, 7.83], [5.65, 2.58, 8.4], [2.49, 2.68, 1.63], [5.35, 1.7, 9.98], [5.07, 1.09, 3.08], [2.4, 1.99, 8.51], [8.14, 10.02, 0.6], [8.63, 0.76, 4.53], [7.46, 4.82, 1.29], [0.87, 9.88, 2.47], [2.78, 2.88, 5.3], [0.98, 8.03, 2.74], [9.57, 2.28, 0.49], [4.78, 1.27, 6.37]], "Co": [[1.5, 6.16, 7.5], [1.27, 6.67, 1.25], [5.22, 8.97, 3.06], [0.95, 5.19, 9.52], [3.76, 3.4, 9.46], [8.48, 1.94, 6.22], [7.3, 6.92, 1.82], [2.72, 4.66, 1.29], [6.02, 7.74, 5.43], [4.03, 4.73, 3.39], [1.99, 3.43, 3.55], [8.23, 2.92, 1.8], [0.14, 4.92, 4.62], [7.31, 8.18, 7.42], [4.62, 2.6, 4.39], [7.91, 1.67, 9.49], [1.59, 10.01, 8.33], [9.14, 6.11, 0.78], [0.81, 2.87, 5.8], [9.4, 8.55, 1.62], [2.24, 9.0, 6.02], [10.01, 9.1, 4.25], [6.09, 3.74, 2.48], [0.28, 0.49, 6.33], [8.92, 4.02, 9.74], [4.26, 1.05, 8.42], [8.81, 0.66, 2.57], [7.51, 3.56, 7.96], [0.74, 1.87, 2.1], [2.65, 1.08, 0.28], [8.05, 4.23, 5.53], [3.62, 8.8, 8.96], [3.76, 7.2, 4.62], [1.93, 5.84, 3.32], [2.61, 1.29, 6.57], [4.01, 3.18, 6.92], [6.96, 5.79, 6.99], [8.5, 6.96, 5.41], [1.3, 3.0, 0.0], [6.38, 3.4, 0.15], [0.31, 4.33, 1.97], [4.89, 9.27, 6.93], [8.22, 9.43, 5.89], [5.5, 7.25, 8.35], [9.65, 4.29, 7.22], [9.56, 6.7, 3.12], [3.69, 7.02, 6.97], [2.53, 4.93, 5.54], [8.85, 9.86, 8.26], [0.09, 8.19, 6.95], [6.58, 1.08, 1.61], [1.86, 3.72, 7.75], [0.15, 0.38, 0.27], [4.44, 2.53, 1.61], [8.02, 4.98, 3.28], [2.53, 8.81, 3.53], [6.67, 0.88, 7.34], [3.03, 0.88, 2.66], [1.22, 7.12, 5.06], [6.96, 5.76, 9.6], [3.97, 0.14, 4.8], [7.19, 2.3, 3.94], [3.52, 7.09, 2.13]], "Cr": [[7.95, 8.0, 9.74], [7.66, 8.54, 3.61], [6.29, 9.67, 9.38], [5.32, 7.65, 0.64], [8.96, 6.33, 8.25]], "Fe": [[0.56, 7.91, 9.36], [1.51, 1.01, 4.38], [6.31, 0.4, 4.92], [5.67, 6.39, 3.34], [4.97, 5.21, 0.95], [3.14, 6.37, 9.44], [6.18, 2.94, 6.16], [2.17, 8.86, 0.95], [0.04, 2.08, 8.24], [4.91, 5.26, 5.74], [4.55, 10.0, 1.08], [5.27, 4.81, 8.28], [9.48, 2.76, 3.89]]}}, "density": {"method": "The volume that VASP's r²SCAN gave after the learned potential's quench.", "known_error": "Against 31 measured amorphous metals it was 3% high on average, and its root-mean-square error in a change was 9%.", "g_per_cm3": 8.07}}